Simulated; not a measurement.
{"formula": "Y4Fe4Ga", "space_group": "C2/m", "property": "Bader charges", "method": {"name": "r²SCAN, with Bader's analysis of the density", "program": "our DFT code", "known_error": "In our tests on over 100 crystals, our DFT code's and VASP's mean charges of an element differed by 0.01 e in the median, and by about 0.3 e at most, in perchlorates, where our DFT code's match a calculation with all the electrons."}, "notes": ["Sites are numbered by element in the order of the structure's list, and are given only where an element's atoms differ by 0.05 e or more.", "A Bader charge is not an oxidation state: in a salt it's usually smaller, and in an alloy it also counts how the atoms share the space.", "Our own script averages the atoms' charges, and gives any maximum of the density on a bond between two like atoms of a non-metal or metalloid to those atoms.", "Electrons between the atoms, as in an electride, count as an atom's unless the density has a maximum there.", "The remaining notes are on the crystal's structure and ground state.", "r²SCAN puts the magnetic metals Cr, Fe and Co too low in energy beside many of their compounds, so one that has been made can seem unstable, most of all where that element is among its competing phases.", "r²SCAN can give a metal moments that are too large, or that the real one lacks, and can choose the wrong order."], "caution": "The crystal's structure or ground state is in some doubt; see the notes after the results.", "values": {"mean_charges_e": {"Y": 1.41, "Fe": -1.16, "Ga": -1.0}, "charges_of_unlike_sites_e": {"Fe1": -1.45, "Fe2": -0.87}, "mean_basin_volumes_Å3": {"Y": 17.8, "Fe": 23.0, "Ga": 23.3}}, "structure": {"cell": {"a": 10.58, "b": 4.304, "c": 8.607, "beta": 107.63}, "sites": [["Y", "4i", 0.1059, 0, 0.3805], ["Y", "4i", 0.2316, 0, 0.8362], ["Fe", "4i", 0.4059, 0, 0.3845], ["Fe", "4i", 0.4677, 0, 0.1401], ["Ga", "2a", 0, 0, 0]], "relaxed_in": "r²SCAN", "starting_structure": "a guess, made by putting other elements into another crystal's structure, and relaxing or resizing it with learned potentials"}, "ground_state": {"method": "r²SCAN", "program": "our DFT code", "energy_above_hull_meV_per_atom": 165, "magnetic_order": "antiferromagnetic"}, "notes_on_the_results": {"notes": ["The remaining notes are on the crystal's structure and ground state.", "In its magnetic order, a distortion shifts atoms by up to 0.01 Å, which is averaged out in the structure that is given."]}, "run_times": {"this_property": ["Our DFT code, r²SCAN single point with Bader charges (18 atoms, 288 k-points, spin-polarised): 3.5 min on 16 vCPUs (AMD EPYC)."]}}